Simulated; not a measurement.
{"property": "formation energy and charge levels of a defect in a 2D semiconductor or insulator", "host": "monolayer MoS₂ (2H)", "formula": "MoS2", "defect": "Ta on a site of S", "symbol": "Ta_S", "series": ["Atoms on a site of S, in monolayer MoS₂, with what is put in changing", "Monolayers with Ta on the site of an anion, with the host changing"], "method": "Plane-wave PAW DFT in our DFT code, on a free-standing monolayer that repeats only in its plane, with no symmetry and no vibrations. r²SCAN+rVV10 made 80 rough relaxations in a cell of 48 sites at one k-point, from different sites, remade bonds, random moves and net spins, and from the lowest neutral shapes among 120 relaxations in the learned potential PET-MAD and in another. r²SCAN+rVV10 relaxed the lowest few at each charge in the main cell of 108 sites at Γ, and HSE06, which has no dispersion here, relaxed the lowest few of those, and each charge's shape at the next. r²SCAN+rVV10 also tried HSE06's lowest. rev-vdW-DF2 relaxed only r²SCAN+rVV10's lowest, or failing that HSE06's. Each of these three functionals has its own lattice, which is held. Forces were brought under 0.025 eV/Å. The charges from −2 to +2 were tried. The screened hybrid is a single point on HSE06's structure. It is r²SCAN with a share of exact exchange that follows the sheet's calculated screening, from 6% at short range to 100% at long range. Spin–orbit coupling is only in the values that name it, which are single points with any moment along the normal. Each listed charge's lowest state in the main cell was tested by our DFT code's search for lower electronic states. A charged cell is corrected to a lone defect by our own form of the dielectric-slab correction (after Komsa and others, Phys. Rev. X 4, 031044), with r²SCAN+rVV10's static polarisabilities and the far atoms' potentials.", "lab_check_and_known_error": "This kind missed its lab check for levels, sites and ionisation energies, and passed it for the type of doping. The levels were measured by tunnelling in Mo and W dichalcogenides on substrates, while these sheets are free, and are themselves uncertain by 0.1 to 0.35 eV. With spin–orbit shifts added, HSE06's one-electron levels missed 21 measured depths by 0.30 eV on average (14% of the gap, against a mark of 10%), mostly by being shallower, and ordered 87% of clearly different pairs rightly. Its charge transition levels missed 12 by 0.29 eV (15%), the screened hybrid's by 0.27 (14%), and both ordered only 55% rightly. HSE06 had the measured type of doping in 24 of 26 cases, and the site, shape or spin in 10 of 14, some of them measured on thicker crystals, and two hosts' ionisation energies missed by 3% on average. Before doubtful measurements were set aside those were 25 of 29, 10 of 15 and, for three hosts, 6%. No formation energy was checked against a measurement. In r²SCAN+rVV10, and mostly in Mo and W dichalcogenides, a cell about twice as large moved formation energies and levels by 0.02 eV on average (under 1% of the mean energy or gap), though a shallow carrier's can move by 0.2. In that functional VASP repeated 49 formation energies to 0.02 eV on average (0.7% of their mean size), and 99 levels to under 0.01 eV (0.3% of the gap). In 59 cases from across this kind, a search with three times the starts found an HSE06 state that was over 0.1 eV lower (4% of a typical gap) at 10 of 195 charges, by up to 0.85 eV, though at none in a Mo or W dichalcogenide.", "definitions": "A defect counts as named while its guests stay near their sites and no other atom leaves its own by most of a bond. Other defects of the same atoms, such as swaps, weren't searched in full. Charge transition levels are thermodynamic, between the lowest shapes and spins found at each charge, and include the weakly screened energy of charging a sheet in vacuum. Of the band gaps, only the screened hybrid's and G₀W₀'s have that energy too, so a level just beyond another method's edge (a negative depth) can be inside a free sheet's gap. The screened hybrid's depths can be a few tenths of an eV too large, as its gap is mostly wider than G₀W₀'s and lacks spin–orbit coupling. A substrate or a dielectric would narrow the gap, and make donors and acceptors shallower. A carrier spreads over the cell if its mean weight on the outer half of the atoms is over 60% of that on all. A charge that is only such a carrier isn't counted, and a method that doesn't hold a charge has no value for its levels. A defect that is positive at mid-gap acts as a donor, and one that is negative as an acceptor, while a neutral one may still be a deep trap. There two charges are given where a level lies within 0.1 eV, and a neutral defect's spread carrier counts as given up. The screening length is 2π times the in-plane polarisability. One-electron levels are Kohn–Sham eigenvalues above that method's valence band, aligned by the far atoms with no charge correction. They're among the ten bands on either side of the last filled one, less those that spread over the cell. Without spin or spin–orbit coupling each holds two electrons. HSE06's solid reservoirs have r²SCAN+rVV10's cells, which are scaled to its own minimum unless they hold layers, chains or molecules. In a limit that is rich in one of the host's elements, the monolayer sets the other's, and no further compound is considered. A method in which the monolayer is unstable against its elements has no such limits. Heights count from the bent sheet, and nearest atoms are in Å from the defect's middle, with z along the normal. Moments are Hirshfeld's. A small v is a vacancy.", "notes": ["Ta_S(-1) is counted, in r²SCAN+rVV10 and the runs that start from it, with a net spin of 0 μB and another shape. There: One Ta lies 0.07 Å outwards and 0.67 Å sideways from a site of S, with 5 S at 2.50 (×2) and 3.26 (×3) Å and 4 Mo at 2.54 (×2), 2.88 and 3.40 Å.", "Ta_S(-1) has another spin within 0.05 eV in HSE06, so its spin is undecided.", "In r²SCAN+rVV10 the level to the charge +2 lies well inside the valence band, and isn't listed.", "In HSE06 the level to the charge -2 lies well inside the conduction band, and isn't listed."], "host_values": {"lattice_constants_Å": {"HSE06": [3.15], "r²SCAN+rVV10": [3.172], "rev-vdW-DF2": [3.17]}, "bonds_in_HSE06_Å": {"Mo–S": [2.39]}, "band_gap_eV": {"HSE06": 2.22, "screened hybrid": 2.75, "r²SCAN+rVV10": 1.77, "rev-vdW-DF2": 1.73, "r²SCAN+rVV10 with spin–orbit coupling": 1.73, "G₀W₀ from r²SCAN, on HSE06's structure": 2.49}, "valence_band_from_the_vacuum_eV": {"HSE06": -6.38, "screened hybrid": -6.66, "r²SCAN+rVV10": -6.16, "rev-vdW-DF2": -6.16, "r²SCAN+rVV10 with spin–orbit coupling": -6.12}, "static_screening_length_in_r²SCAN+rVV10_Å": 42.2, "formation_energy_eV_per_formula_unit": {"HSE06": -2.92, "r²SCAN+rVV10": -2.78, "rev-vdW-DF2": -2.68}}, "formation_energy_when_neutral_eV": {"from bcc Ta and α-S": {"HSE06": 4.77, "r²SCAN+rVV10": 4.97, "rev-vdW-DF2": 4.87}, "on the two limits": "They are lower bounds, since a guest's own compounds with the host's elements may form first, which can raise them by several eV.", "Mo-rich, with Ta from bcc Ta": {"HSE06": 3.31, "r²SCAN+rVV10": 3.59, "rev-vdW-DF2": 3.53}, "S-rich, with Ta from bcc Ta": {"HSE06": 4.77, "r²SCAN+rVV10": 4.97, "rev-vdW-DF2": 4.87}}, "charge_with_the_Fermi_level_at_mid_gap": {"HSE06": "+1", "screened hybrid": "+1", "r²SCAN+rVV10": "+1", "rev-vdW-DF2": "+1"}, "charges_stable_within_the_gap": {"HSE06": [1, 0], "screened hybrid": [1, 0, -1]}, "charge_transition_levels": [{"transition": "(+1/0)", "from_the_vacuum_eV": {"HSE06": -5.1, "screened hybrid": -5.13, "r²SCAN+rVV10": -5.14, "rev-vdW-DF2": -5.15, "r²SCAN+rVV10 with spin–orbit coupling": -5.15}, "above_the_valence_band_eV": {"HSE06": 1.27, "screened hybrid": 1.53, "r²SCAN+rVV10": 1.02, "rev-vdW-DF2": 1.01, "r²SCAN+rVV10 with spin–orbit coupling": 0.97}, "below_the_conduction_band_eV": {"HSE06": 0.95, "screened hybrid": 1.22, "r²SCAN+rVV10": 0.75, "rev-vdW-DF2": 0.72, "r²SCAN+rVV10 with spin–orbit coupling": 0.76}}, {"transition": "(0/-1)", "caution": "Some of these results are doubtful; see the notes after them.", "from_the_vacuum_eV": {"HSE06": -4.07, "screened hybrid": -4.08, "r²SCAN+rVV10": -4.22, "rev-vdW-DF2": -4.37, "r²SCAN+rVV10 with spin–orbit coupling": -4.22}, "above_the_valence_band_eV": {"HSE06": 2.31, "screened hybrid": 2.58, "r²SCAN+rVV10": 1.94, "rev-vdW-DF2": 1.79, "r²SCAN+rVV10 with spin–orbit coupling": 1.91}, "below_the_conduction_band_eV": {"HSE06": -0.09, "screened hybrid": 0.18, "r²SCAN+rVV10": -0.17, "rev-vdW-DF2": -0.06, "r²SCAN+rVV10 with spin–orbit coupling": -0.18}, "notes_on_the_results": {"caution": ["At the charge -1, r²SCAN+rVV10 has another shape or spin than HSE06, and rev-vdW-DF2 starts from that."]}}], "agreement_of_the_methods": "HSE06, r²SCAN+rVV10 and rev-vdW-DF2 agree on the sign of the formation energy from the elements, and span 0.20 eV, or 4% of the largest. HSE06, screened hybrid, r²SCAN+rVV10 and rev-vdW-DF2 agree on its charge at mid-gap. From the vacuum, the 4 functionals' (+1/0) levels span 0.05 eV, or 2% of HSE06's gap. From the vacuum, the 4 functionals' (0/-1) levels span 0.30 eV, or 14% of HSE06's gap.", "states": [{"charge": 1, "method": "HSE06", "net_spin_μB": 0, "structure": "One Ta lies 0.21 Å outwards and 0.53 Å sideways from a site of S, with 4 Mo at 2.54 (×2), 2.84 and 3.56 Å and 4 S at 2.57 (×2) and 3.08 (×2) Å.", "Bader_charges_e": ["Ta +1.13"], "one_electron_levels_in_the_gap_eV": {"HSE06": ["1.93: empty, 45% on Mo, 29% on S, 26% on Ta", "2.05: empty, 48% on Mo, 32% on Ta, 20% on S", "2.13: empty, 54% on Mo, 28% on S, 18% on Ta"], "r²SCAN+rVV10 with spin–orbit coupling": ["1.34 (×2): empty", "1.55 (×2): empty", "1.61 (×2): empty"]}, "charge_correction_eV": 0.84, "nearest_atoms": ["Ta 0.00 0.00 1.64", "Mo 1.94 1.12 -0.11", "Mo 0.44 -1.58 -0.29", "Mo -1.15 1.17 -0.29", "S -2.56 0.25 1.48", "S -1.06 -2.34 1.48", "S 1.97 -2.35 1.40", "S -1.05 2.89 1.41", "S 3.50 0.24 1.48", "S 1.96 2.91 1.48", "S 0.45 0.27 -1.81", "Mo -2.69 -1.55 -0.11"]}, {"charge": 0, "method": "HSE06", "net_spin_μB": 1, "structure": "One Ta lies 0.30 Å outwards and 0.46 Å sideways from a site of S, with 4 Mo at 2.59 (×2), 2.88 and 3.71 Å and 4 S at 2.63 (×2) and 3.05 (×2) Å.", "largest_moments_μB": ["Ta 0.86", "Mo 0.12", "Mo -0.09", "Mo -0.09", "Mo -0.05"], "Bader_charges_e": ["Ta +1.02"], "one_electron_levels_in_the_gap_eV": {"HSE06": ["0.29: up, filled, 58% on Mo, 26% on S, 16% on Ta", "1.19: up, filled, 60% on Ta, 20% on Mo, 20% on S", "0.35: down, filled, 58% on Mo, 26% on S, 16% on Ta"], "r²SCAN+rVV10 with spin–orbit coupling": ["0.27: filled", "0.31: filled", "1.20: filled", "1.72: empty"]}, "nearest_atoms": ["Ta 0.00 0.00 1.73", "Mo 1.91 1.10 -0.13", "Mo -1.20 1.12 -0.27", "Mo 0.36 -1.60 -0.27", "S -2.61 0.19 1.45", "S -1.15 -2.36 1.44", "S 1.90 -2.37 1.42", "S -1.10 2.83 1.42", "S 1.92 2.87 1.47", "S 3.44 0.23 1.47", "S 0.39 0.23 -1.79"], "next_states_found": [{"higher_by_eV": {"HSE06": 0.09}, "net_spin_μB": 1, "structure": "One Ta lies 0.20 Å outwards and 0.59 Å sideways from a site of S, with 4 S at 2.54 (×2) and 3.15 (×2) Å and 4 Mo at 2.54 (×2), 2.88 and 3.48 Å."}, {"higher_by_eV": {"HSE06": 0.12}, "net_spin_μB": 1, "structure": "One Ta lies 0.25 Å outwards and 0.51 Å sideways from a site of S, with 3 S at 2.46, 2.57 and 2.90 Å and 4 Mo at 2.51, 2.63, 2.85 and 3.58 Å."}]}, {"charge": -1, "method": "HSE06", "net_spin_μB": 2, "structure": "One Ta lies 0.32 Å outwards and 0.53 Å sideways from a site of S, with 3 S at 2.48, 2.56 and 2.91 Å and 4 Mo at 2.55, 2.68, 2.93 and 3.64 Å.", "largest_moments_μB": ["Ta 0.91", "Mo 0.65", "Mo 0.18", "Mo -0.09", "S 0.07", "Mo -0.05"], "Bader_charges_e": ["Ta +1.03"], "one_electron_levels_in_the_gap_eV": {"HSE06": ["0.42: up, filled, 56% on Mo, 26% on S, 18% on Ta", "1.24: up, filled, 56% on Mo, 30% on S, 14% on Ta", "1.47: up, filled, 52% on Ta, 26% on Mo, 22% on S", "0.57: down, filled, 58% on Mo, 26% on S, 16% on Ta"], "r²SCAN+rVV10 with spin–orbit coupling": ["0.00 (×2): filled", "0.38 (×2): filled", "1.37 (×2): filled"]}, "charge_correction_eV": 0.69, "nearest_atoms": ["Ta 0.00 0.00 1.78", "Mo 1.86 1.26 -0.11", "S -2.45 0.34 1.63", "Mo -1.26 1.32 -0.19", "Mo 0.33 -1.48 -0.28", "S -1.18 -2.25 1.45", "S 1.86 -2.21 1.42", "S 1.86 3.04 1.49", "S 3.39 0.39 1.49", "S -1.19 3.07 1.45", "S 0.32 0.40 -1.73", "Mo -2.80 -1.41 -0.07"], "next_states_found": [{"higher_by_eV": {"HSE06": 0.02}, "net_spin_μB": 0, "structure": "One Ta lies 0.05 Å outwards and 0.67 Å sideways from a site of S, with 5 S at 2.50 (×2), 3.19 and 3.27 (×2) Å and 4 Mo at 2.52 (×2), 2.86 and 3.37 Å."}, {"higher_by_eV": {"HSE06": 0.02}, "net_spin_μB": 0, "structure": "One Ta lies 0.33 Å outwards and 0.52 Å sideways from a site of S, with 3 S at 2.47, 2.56 and 2.89 Å and 4 Mo at 2.55, 2.68, 2.93 and 3.65 Å. Of the host's atoms, these have drawn apart: Mo–S from 2.39 to 2.85 Å. Its moments are opposed (a broken-symmetry state), so this isn't a true gap between multiplets."}]}], "lowest_neutral_shapes_of_the_search": [{"method": "r²SCAN+rVV10, roughly, in the small cell", "above_the_lowest_eV": 0.0, "net_spin_μB": 1, "structure": "One Ta lies 0.30 Å outwards and 0.48 Å sideways from a site of S, with 4 Mo at 2.58 (×2), 2.90 and 3.70 Å and 4 S at 2.63 (×2) and 3.10 (×2) Å."}, {"method": "r²SCAN+rVV10, roughly, in the small cell", "above_the_lowest_eV": 2.14, "net_spin_μB": 1, "structure": "One Mo lies 1.02 Å along the normal and 0.89 Å sideways from a site of Mo, with 5 S at 2.25, 2.31, 2.42, 2.77 and 2.81 Å, 1 Ta at 2.48 Å and 4 Mo at 2.66, 2.80, 3.31 and 3.66 Å. From it, that site's other neighbours are 1 S at 4.40 Å. One Ta lies 1.00 Å along the normal and 0.89 Å sideways from a site of Mo, with 4 S at 2.38, 2.49, 2.51 and 2.58 Å and 5 Mo at 2.48, 2.74, 2.80, 3.42 and 3.60 Å. A site of S is empty, and around it Mo–Mo is 2.93 Å, against 3.17 Å in the perfect sheet. Those two sites are 2.41 Å apart. The sheet bends by 0.2 Å across the cell."}], "run_times": ["r²SCAN+rVV10 single point in our DFT code (48 atoms): 16 s on 4 vCPUs (AMD EPYC).", "r²SCAN+rVV10 rough relaxations of the search, up to eight in turn, in our DFT code, 18 runs (48 atoms): 47 to 2,702 s each on 4 vCPUs (AMD EPYC 9755).", "relaxations with a learned potential, and not DFT (48 atoms): 7 s on one shared H100.", "relaxations with the learned potential PET-MAD, and not DFT (48 atoms): 197 s on 16 vCPUs (AMD EPYC).", "r²SCAN+rVV10 single point in our DFT code, 6 runs (108 atoms): 25 to 108 s each on 16 vCPUs (AMD EPYC, AMD EPYC 9755, Intel Xeon 6975P-C).", "r²SCAN+rVV10 relaxation in our DFT code, 12 runs (108 atoms): 67 to 284 s each on 16 vCPUs (AMD EPYC 9755, Intel Xeon 6975P-C, Intel Xeon Platinum 8488C).", "HSE06 single point in our DFT code (108 atoms): 13 s on one H200.", "HSE06 relaxation in our DFT code, 14 runs (108 atoms): 15 to 39 s each on one H100.", "HSE06 search for a lower electronic state in our DFT code, 6 runs (108 atoms): 34 to 74 s each on one H100.", "r²SCAN+rVV10 search for a lower electronic state in our DFT code, 5 runs (108 atoms): 241 to 520 s each on 16 vCPUs (AMD EPYC 9755, Intel Xeon 6975P-C).", "screened hybrid single point in our DFT code (108 atoms): 22 s on one H200.", "screened hybrid single point with a search for a lower electronic state in our DFT code, 4 runs (108 atoms): 33 to 93 s each on one H100.", "rev-vdW-DF2 single point in our DFT code (108 atoms): 21 s on 16 vCPUs (AMD EPYC).", "rev-vdW-DF2 relaxation with a search for a lower electronic state in our DFT code, 4 runs (108 atoms): 76 to 214 s each on 16 vCPUs (AMD EPYC 9755, Intel Xeon 6975P-C).", "r²SCAN+rVV10 spin–orbit single point in our DFT code (108 atoms): 10 s on one H200.", "r²SCAN+rVV10 spin–orbit single point with a search for a lower electronic state in our DFT code, 4 runs (108 atoms): 17 to 35 s each on one H100."]}